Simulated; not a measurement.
{"formula": "MnS", "space_group": "F-43m", "property": "lattice thermal conductivity", "of": {"temperature_K": 300}, "method": {"name": "the phonons' Boltzmann equation with three-phonon, four-phonon and isotope scattering but none by spins, and wave-like tunnelling between branches, on forces from r²SCAN", "program": "The DFT code, phono3py 4.13 and FourPhonon 1.3, with our own scripts for the force constants", "known_error": "In our test of r²SCAN near 300 K on 44 crystals that are bonded in three dimensions, it lay typically 13% above single crystals' measured values and 50% above polycrystals', and one in ten was off by a factor of 2. None of those was a metal or a magnet, or held hydrogen."}, "notes": ["The conductivity is a mean over directions, for the perfect lattice as it is at 0 K, whether or not that survives to this temperature.", "The force constants were fitted to the forces in 54 randomly displaced supercells, with Born charges found by perturbation theory with PBEsol+U, on the crystal as relaxed in that, with a U of 3.9 eV on Mn.", "The strongest bonds set the cubic forces' share, which says little of a loosely held atom.", "The carriers' medians are weighted by the heat that each mode carries, and that of the free path needn't be the product of the other two. These medians follow whichever modes still carry the heat, so more scattering can raise them.", "Branches are counted from the lowest at each wavevector.", "The phonons' mesh has 9,261 wavevectors, and a listed mode's share of the heat is that of all its equivalent wavevectors together. The modes nearest Γ also stand for the longer waves that the mesh misses, so their shares, and those of the lowest frequencies, depend on the mesh. The four-phonon rates are sampled at random, so the lifetime and share of a mode that is scattered mostly that way can be far off.", "Tunnelling between branches is in the conductivity, and is left out of the shares of the heat and of the medians.", "The grains' walls are taken to scatter every phonon.", "The heat capacity and the diffusivity too are the vibrations' alone.", "Wavevectors q are in the reciprocal axes of the conventional cell.", "The remaining notes are on the crystal's structure and ground state.", "r²SCAN can choose the wrong magnetic order, or give one to a crystal that really has none."], "caution": "The crystal's structure or ground state is in some doubt; see the notes after the results.", "structure": {"cell": {"a": 5.541}, "sites": [["Mn", "4a", 0, 0, 0], ["S", "4c", 0.25, 0.25, 0.25]], "relaxed_in": "r²SCAN", "starting_structure": "a measured one from the Crystallography Open Database"}, "values": {"conductivity_W_per_m_K": 22, "isotopically_pure_conductivity_W_per_m_K": 22, "conductivity_in_100_nm_grains_W_per_m_K": 7.8, "frequency_below_which_heat_is_carried_in_100_nm_grains_cm-1": {"50%": 64, "90%": 121}, "percent_of_heat_by_the_lowest_three_branches_in_100_nm_grains": 98, "lattice_thermal_diffusivity_mm2_per_s": 12, "isochoric_heat_capacity_MJ_per_m3_K": 1.77, "heat_carriers": {"median_free_path_nm": 240, "median_speed_km_per_s": 2.6, "median_lifetime_ps": 82, "percent_of_heat_capacity_that_carries_half_the_heat": 0.75}, "frequency_below_which_heat_is_carried_cm-1": {"50%": 48, "90%": 82}, "percent_of_heat_by_frequency_cm-1": {"0 to 30": 24, "30 to 40": 11, "40 to 50": 22, "50 to 60": 11, "60 to 70": 12, "70 to 80": 9, "80 to 90": 4, "90 to 100": 2, "over 100": 5}, "percent_of_heat_by_branch": {"1": 26, "2": 30, "3": 43, "4": 0, "5": 0, "6": 1}, "modes_that_carry_the_most_heat": [{"branch": 3, "at": "q = (1/21, 1/21, 1/21)", "equivalent_wavevectors": 8, "frequency_cm-1": 28, "speed_km_per_s": 5.5, "lifetime_ps": 370, "percent_of_heat": 8.2}, {"branch": 3, "at": "q = (1/7, 1/21, 1/21)", "equivalent_wavevectors": 24, "frequency_cm-1": 48, "speed_km_per_s": 5.0, "lifetime_ps": 180, "percent_of_heat": 6.8}, {"branch": 3, "at": "q = (2/21, 2/21, 0)", "equivalent_wavevectors": 12, "frequency_cm-1": 41, "speed_km_per_s": 4.9, "lifetime_ps": 280, "percent_of_heat": 5.8}, {"branch": 3, "at": "q = (2/21, 0, 0)", "equivalent_wavevectors": 6, "frequency_cm-1": 28, "speed_km_per_s": 4.8, "lifetime_ps": 390, "percent_of_heat": 4.6}, {"branch": 3, "at": "q = (1/7, 1/7, 1/21)", "equivalent_wavevectors": 24, "frequency_cm-1": 64, "speed_km_per_s": 4.9, "lifetime_ps": 82, "percent_of_heat": 2.7}, {"branch": 3, "at": "q = (4/21, 2/21, 0)", "equivalent_wavevectors": 24, "frequency_cm-1": 63, "speed_km_per_s": 4.7, "lifetime_ps": 82, "percent_of_heat": 2.5}, {"branch": 2, "at": "q = (1/7, 1/7, 1/21)", "equivalent_wavevectors": 24, "frequency_cm-1": 33, "speed_km_per_s": 3.1, "lifetime_ps": 160, "percent_of_heat": 2.2}, {"branch": 3, "at": "q = (2/21, 2/21, 2/21)", "equivalent_wavevectors": 8, "frequency_cm-1": 55, "speed_km_per_s": 5.1, "lifetime_ps": 140, "percent_of_heat": 1.8}], "heat_capacity_weighted_anharmonic_linewidth_percent_of_frequency": 1.9, "cubic_forces_at_classical_thermal_displacements_percent_of_harmonic": 24, "four_phonon_percent_of_heat_carrying_phonons_scattering": 35, "tunnelling_percent_of_conductivity": 1}, "ground_state": {"method": "r²SCAN", "program": "dft", "energy_above_hull_meV_per_atom": 0, "magnetic_order": "antiferromagnetic"}, "notes_on_the_results": {"notes": ["The forces are those of the antiferromagnetic state that was calculated, at 0 K. Its spins then have less symmetry than the crystal, so the fit averages the force constants over their domains, and misses the harmonic forces by 5.7%. Heat that the spins carry is left out, and so is their scattering of phonons. That scattering would lower the lattice's part, above all where the spins are disordered. In our test at 300 K, MnF₂, MnO and MnTe, and NiO and Fe₂O₃ with a U, came out at 0.7 to 1.4 times their measured conductivities, but Cr₂O₃ at 3.4 times.", "The conductivity would be 65% higher without four-phonon scattering, and unchanged in the relaxation-time approximation.", "Our own correction for the longest sound waves, which phono3py's mesh samples poorly, gives 10% of the conductivity.", "By the fitted force constants, the lowest optical mode at Γ is 285 cm⁻¹, with 63% of its kinetic energy on S and 37% on Mn; and the lowest mode of the waves that double the cell, at L, is 62 cm⁻¹, moving the atoms mostly across the wavevector, with 68% of its kinetic energy on Mn and 32% on S. A mode can be low because its atoms are heavy, so these shares needn't show which atom is held most loosely.", "A separate calculation of its harmonic spectrum, by frozen waves, found no imaginary mode at its own wavevectors.", "The remaining notes are on the crystal's structure and ground state.", "In its magnetic order, a distortion strains the crystal by up to 0.5%, which is averaged out in the structure that is given.", "Without a U, the gap in r²SCAN of a compound with moments on an open d shell can be several times too narrow."]}, "run_times": {"this_property": ["Drawing of randomly displaced supercells: 1 s on 4 vCPUs (Intel Xeon).", "r²SCAN single point, 58 runs (spin-polarised): from 9 s (40 atoms, 6 k-points) to 41 s (40 atoms, 24 k-points) on 16 vCPUs (AMD EPYC), summing to 18 min.", "PBEsol+U single point, 2 runs (8 atoms, spin-polarised): 13 s (75 k-points) and 20 s (245 k-points) on 4 vCPUs (AMD EPYC).", "PBEsol+U relaxation (8 atoms, 75 k-points, spin-polarised, 5 steps): 18 s on 4 vCPUs (AMD EPYC).", "PBEsol+U single point with band energies, 2 runs (8 atoms, 245 k-points, spin-polarised): 18 s (bands at 3 k-points) and 30 s (bands at 38 k-points) on 4 vCPUs (AMD EPYC).", "PBEsol+U DFPT permittivity and Born charges with their ground state (8 atoms, 75 k-points, 144-point k-mesh for the field's response in a reduced basis, 960-point k-mesh for the sum of the electric susceptibility, spin-polarised): 8.3 min on 4 vCPUs (AMD EPYC).", "phono3py and FourPhonon, phonon Boltzmann transport with three-phonon scattering and randomly sampled four-phonon processes, after a fit of force constants to given forces (2 atoms, 9,261 three-phonon q-points): 2.7 min on 16 vCPUs (AMD EPYC).", "Together these used 6.1 vCPU-hours."]}}